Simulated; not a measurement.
{"formula": "HfPtAl2", "space_group": "Cmcm", "property": "relaxed structure and formation energy", "method": {"name": "r²SCAN", "program": "dft", "known_error": "On alloys and other crystals with few anions or none in our tests, it missed measured formation enthalpies by 0.05 eV per atom and volumes by 1.5% on average. Its competing phases and elements may have used any of our builds. Put on one zero, their energies agreed within 0.13 meV per atom in nine of ten, but about one magnetic run in fifty ended in another state."}, "notes": ["A learned potential took the relaxation's first steps, and DFT finished it. No distortion of lower symmetry was looked for, except any that an order of spins or orbitals brings, so the crystal may be unstable against one.", "The values with spin–orbit coupling rest on a further run, with no atom moved. All the others leave it out.", "The hull is built from a list of measured and predicted phases of these elements, in the same method. Most of those were relaxed by a learned potential and then loosely by DFT, which in a few left the potential's cell as it was.", "In our tests the cohesive energies of 22 transition metals missed by 0.4 eV per atom on average, and a compound carries its elements' errors in proportion.", "The states at the Fermi level are averaged over about 0.1 eV.", "The formation energy is relative to hcp Hf, fcc Pt and fcc Al.", "Our list of phases has no other structure of this formula, so none was compared."], "structure": {"cell": {"a": 4.183, "b": 9.767, "c": 6.591}, "sites": [["Hf", "4c", 0, 0.0698, 0.25], ["Pt", "4c", 0, 0.7893, 0.25], ["Al", "8f", 0, 0.3672, 0.0498]], "relaxed_in": "r²SCAN", "before_relaxation": {"source": "a calculated one from the Alexandria database", "space_group": "Cmcm", "cell": {"a": 4.2, "b": 9.818, "c": 6.625}, "sites": [["Hf", "4c", 0, 0.0697, 0.25], ["Pt", "4c", 0, 0.7887, 0.25], ["Al", "8f", 0, 0.3682, 0.0496]]}}, "values": {"formation_energy_eV_per_atom": -0.918, "energy_above_hull_meV_per_atom": 49, "cohesive_energy_eV_per_atom": 5.72, "band_gap_eV": 0.0, "states_at_fermi_level_per_eV_per_atom": 0.31, "unenhanced_sommerfeld_coefficient_mJ_per_K2_per_mol_of_atoms": 0.73, "density_g_per_cm3": 10.55, "volume_Å3_per_atom": 16.83, "magnetic_order": "none", "formation_energy_with_spin_orbit_eV_per_atom": -0.915, "band_gap_with_spin_orbit_eV": 0.0, "states_at_fermi_level_with_spin_orbit_per_eV_per_atom": 0.31, "dimensions_of_bonding": 3, "is_polar": false, "nearest_neighbours_Å": {"Pt–Al": 2.5, "Hf–Pt": 2.74}, "neighbours": {"Hf": "3 Pt (1 at 2.74 and 2 at 2.99 Å), 10 Al (4 at 2.94, 4 at 3.17 and 2 at 3.19 Å) and 2 Hf at 3.57 Å", "Pt": "6 Al (2 at 2.50 and 4 at 2.59 Å) and 3 Hf (1 at 2.74 and 2 at 2.99 Å)", "Al": "3 Pt (1 at 2.50 and 2 at 2.59 Å), 2 Al at 2.64 and 2.68 Å and 5 Hf (2 at 2.94, 2 at 3.17 and 1 at 3.19 Å) [2 more Al at 3.17 Å]"}, "shortest_distances_of_other_pairs_Å": {"Pt–Pt": 3.98}, "lowest_mixture_of_other_formulas": [{"formula": "Hf6Pt7Al16", "space_group": "Fm-3m", "share_of_atoms": 0.659, "formation_energy_eV_per_atom": -0.948, "structure_is_from": "the Materials Project"}, {"formula": "HfPtAl", "space_group": "P-62c", "share_of_atoms": 0.204, "formation_energy_eV_per_atom": -1.118, "structure_is_from": "the Materials Project"}, {"formula": "Hf2PtAl3", "space_group": "Ama2", "share_of_atoms": 0.136, "formation_energy_eV_per_atom": -0.831, "structure_is_from": "our own calculations"}], "energy_above_that_mixture_meV_per_atom": 49}, "notes_on_the_results": {"notes": ["No lower state came from starting with parallel spins."]}, "run_times": {"relaxation_and_ground_state": ["The learned potential PET-MAD, first guess at the structure, which DFT may not use (8 atoms): 14 s on 4 vCPUs (AMD EPYC).", "r²SCAN single point, 5 runs (8 atoms): from 12 s (72 k-points, spin-polarised) to 25 s (750 k-points) on 4 vCPUs, summing to 84 s.", "r²SCAN relaxation, 2 runs (8 atoms): 9 s (288 k-points, 6 steps) and 12 s (750 k-points, 4 steps) on 16 vCPUs (AMD EPYC).", "r²SCAN single point with band energies (8 atoms, 320 k-points, bands at 286 k-points): 8 s on 16 vCPUs (AMD EPYC).", "r²SCAN single point with density of states (8 atoms, 162 k-points, 1,296-point k-mesh for the density of states): 7 s on 16 vCPUs (AMD EPYC).", "r²SCAN+SOC single point with density of states (8 atoms, 162 k-points, 1,296-point k-mesh for the density of states): 20 s on 16 vCPUs (AMD EPYC).", "Together these used 21 vCPU-minutes."]}}